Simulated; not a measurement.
{"formula": "MgHfPt6", "space_group": "P4/mmm", "property": "orbital make-up of the electronic states", "method": {"name": "r²SCAN, with Löwdin's projections of the states", "program": "our DFT code", "known_error": "In our tests on 61 crystals, our DFT code and VASP agreed within 0.05 eV on a centre and 1 point on a share nine times in ten, but another choice of orbitals often changes a share by 10 to 60% of itself, and typically moves a centre by 0.1 eV, or by 0.3 for an early metal's d and 0.7 for a metal's p."}, "notes": ["Our DFT code projects the states on free atoms' orbitals, made orthogonal by Löwdin's method, and our own script averages over energy, so counts and shares are approximate.", "A shell's centre is the mean energy of the middle 80% of its filled states, over all its element's atoms, and its marks are the means around their 10% and 90% points. Its count includes its share of the bonds, so a formally empty shell has one too.", "Energies are from the Fermi level, and states are counted down to −12 eV, or −17 for Hf 5d. A shell may have gaps between its marks, so its centre is a mean and needn't be a level. Weight in a distant band can pull a mark far out, and the centre too.", "Densities of states are of both spins, and are converged to about 5%, except beside narrow peaks and in dips. Those at the Fermi level are averaged over about 0.1 eV, so beside a steep edge they take in its tail.", "The rest of the states lies in shells that aren't named, such as most elements' outer s, or in no orbital, as between the atoms. Most metals' empty p shells aren't projected on, so their neighbours' counts and shares take in part of that weight.", "These states are calculated without spin–orbit coupling, which would split Hf 5d and Pt 5d."], "values": {"filled_shells": {"Hf 5d": {"electrons_per_atom": 3.0, "centre_eV": -3.72, "lower_mark_eV": -6.3, "upper_mark_eV": -0.8}, "Pt 5d": {"electrons_per_atom": 9.0, "centre_eV": -3.42, "lower_mark_eV": -5.8, "upper_mark_eV": -1.1}}, "states_at_the_fermi_level_per_eV_per_atom": 0.67, "mean_states_per_eV_per_atom_in_ranges_from_the_fermi_level": {"−1.5 to 0 eV": 0.79, "−0.3 to 0 eV": 0.73, "0 to 0.3 eV": 0.5, "0 to 1.5 eV": 0.19}, "shares_at_the_fermi_level_percent": {"Pt 5d": 89, "Hf 5d": 3, "the rest": 8}, "states_at_the_fermi_level_per_eV_per_atom_of_its_element": {"Hf 5d": 0.14, "Pt 5d": 0.79}}, "structure": {"cell": {"a": 3.979, "c": 7.882}, "sites": [["Mg", "1a", 0, 0, 0], ["Hf", "1b", 0, 0, 0.5], ["Pt", "1c", 0.5, 0.5, 0], ["Pt", "1d", 0.5, 0.5, 0.5], ["Pt", "4i", 0, 0.5, 0.2484]], "relaxed_in": "r²SCAN", "starting_structure": "a calculated one from the Alexandria database"}, "ground_state": {"method": "r²SCAN", "program": "our DFT code", "energy_above_hull_meV_per_atom": 0, "magnetic_order": "none"}, "notes_on_the_results": {"notes": ["Within 1.5 eV of the Fermi level the density of states, per eV and atom and averaged over about 0.1 eV, is highest (1.17) at the lower end of that range. Within 1.5 eV of the Fermi level it is lowest (0.048) at +0.90 eV."]}, "run_times": {"this_property": ["Our DFT code, r²SCAN single point with density of states (8 atoms, 405 k-points, 2,601-point k-mesh for the density of states): 16 s on 16 vCPUs (AMD EPYC)."]}}